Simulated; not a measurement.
{"formula": "Rh2InGa2", "space_group": "P4/mbm", "property": "optical response and colour of a metal", "method": {"name": "r²SCAN", "program": "dft", "known_error": "In our tests on 21 metals, its reflectance near 633 nm missed the measured one by 4 percentage points in the median, but by 19 to 28 in copper, TiN and AuAl₂, and in an earlier test by 38 in VN."}, "notes": ["The spectrum is that of independent particles, without local fields or spin–orbit coupling. The free electrons' damping isn't calculated, but taken as 0.1 eV. The transitions between bands are smeared by 0.1 eV, and their lifetimes, which would smooth peaks and dips, are left out.", "A reflectance is a flat surface's at normal incidence, and the colour is that of its mirror reflection in daylight. They and ε are means over polarisations. The film is free-standing and has that mean ε, and the sunlight is AM1.5G. The sphere is far smaller than the wavelength, and a value for a range is a mean over photon energy.", "The lowest plasmon is taken as the first energy at which ε₁ rises through zero with an ε₂ under 2, or under 5 if that zero is sharp. The strongest peak of energy loss can lie far higher. Over 8 eV ε₁ often grazes zero, so the plasmon can be many eV wide, and another zero could have counted. Its energy hasn't been tested against measurement."], "values": {"unscreened_plasma_energy_of_free_electrons_eV": 4.85, "least_unscreened_plasma_energy_over_polarisations_eV": 3.71, "polarisation_of_plasmon_and_onset": "across c", "lowest_plasmon_eV": 15.4, "interband_onset_eV": null, "reflectance_percent": {"450 nm": 50, "550 nm": 50, "633 nm": 51, "650 nm": 51}, "permittivity_at_633_nm": {"ε1": 3.2, "ε2": 16}, "interband_ε2": {"0.5 eV": 58, "0.75 eV": 25, "1 eV": 19, "1.25 eV": 20, "1.5 eV": 18, "2 eV": 17, "3 eV": 11, "5 eV": 13}, "colour_CIELAB": {"L*": 76, "a*": 1, "b*": 1, "C*": 1}, "sunlight_absorbed_by_an_opaque_piece_percent": 45, "daylight_through_a_10_nm_film_percent": 28, "width_of_hyperbolic_range_eV": 0.0, "absorption_of_a_small_sphere_in_water_um2_per_um3": {"400 to 700 nm": 15, "700 to 1350 nm": 5.9}, "mean_interband_ε2_from_800_to_2500_nm": 25}, "structure": {"cell": {"a": 7.219, "c": 3.005}, "sites": [["Rh", "4g", 0.1523, 0.6523, 0], ["In", "2a", 0, 0, 0], ["Ga", "4h", 0.3574, 0.8574, 0.5]], "relaxed_in": "r²SCAN", "starting_structure": "a calculated one from the Alexandria database"}, "ground_state": {"method": "r²SCAN", "program": "dft", "energy_above_hull_meV_per_atom": 89, "magnetic_order": "none"}, "notes_on_the_results": {"notes": ["The free electrons' plasma energy is 4.85 eV (5.3 across c and 3.7 along c). The plasmon is given for light polarised across c, where the crystal conducts best. That polarisation's ε₁ first rises through zero at 3.40 eV, but with an ε₂ of 8.2 that is too damped to count as a plasmon. The lowest zero that is sharp, or has little loss, is the plasmon at 15.40 eV.", "Up to 8 eV, the mean ε₂ of the transitions between bands has a local peak of 15 at 5.3 eV. For light polarised across c, the ε₂ of the transitions between bands is already over 1 at 0.3 eV, the lowest energy that is looked at, so no onset is given. A clear window, in which it stays under 1 just above the plasmon, is looked for only where the plasmon lies under 5 eV.", "At 633 nm, by axis, ε is −2.8 + 19i across c and 15 + 12i along c. Depending on the polarisation, it reflects 56% across c and 42% along c, a contrast of 14 points.", "Between 0.5 and 5 eV, a small sphere of it in water absorbs with its most prominent peak at 4.29 eV, where its cross-section for each volume is 34 μm² per μm³ and ε is 1.7 + 8.9i for the polarisation that absorbs most. The sphere's plasmon needs ε₁ near −3.5 and a small ε₂.", "From 1.07 eV to 3.39 eV, ε₁ is negative for one polarisation and positive for another, and that is the widest of several such stretches. But to count as hyperbolic it has to be larger in size than ε₂ in both, and no such range is 0.05 eV wide. Within that stretch it comes nearest at 1.18 eV, where ε is −11 + 29i across c and 3.1 + 7.3i along c."]}, "run_times": {"this_property": ["r²SCAN single point with independent-particle optics (10 atoms, 400 k-points, 200-point k-mesh for the optics, 143 bands, k·p interpolation between the k-points): 61 s on 4 vCPUs (AMD EPYC)."]}}